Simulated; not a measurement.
{"formula": "BaCuAsS4", "space_group": "I-4", "property": "phonon spectrum", "method": {"name": "harmonic phonons by finite displacements in r²SCAN+rVV10", "program": "The DFT code for the forces and phonopy 4.13 for the interpolation, with our own scripts for the force constants and sums", "known_error": "In our tests of r²SCAN on insulators without moments, the highest optical frequency at Γ, without any longitudinal shift, was typically 1.3% from the measured one (91 crystals) and the entropy at 298 K 1.2% (62), with nine in ten within about 6 and 4%, but one soft polar mode was 30% too low."}, "notes": ["The force constants are from frozen waves at 4 distinct wavevectors, on a superlattice that is at least 12 Å across.", "The LO–TO splitting is from Born charges and ε∞ found by perturbation theory with r²SCAN.", "The optical frequencies at Γ are without the shift of the longitudinal modes.", "The sums over the modes are given whether or not the crystal survives to each temperature, and leave out anharmonicity and thermal expansion.", "An instability between the calculated wavevectors could be missed, as could a weak one to a uniform strain.", "The Debye temperature is that of a Debye spectrum with the same mean frequency, and can lie far from the usual one, which rests on the sound waves.", "The dispersion's lines are in the reciprocal axes of the conventional cell, and run from Γ up to the wave that doubles the primitive cell. A point with * is interpolated, which is least sure for the lowest branches, and can make a real mode imaginary. At ζ = 0 the longitudinal modes have their shift for that direction.", "Wavevectors q are in the reciprocal axes of the conventional cell.", "The remaining notes are on the crystal's structure and ground state.", "r²SCAN+rVV10 puts Cu's and Ag's filled d levels too high, so such a compound's gap is typically 0.6 to 1.1 eV too narrow, and can close."], "structure": {"cell": {"a": 6.86, "c": 7.837}, "sites": [["Ba", "2a", 0, 0, 0], ["Cu", "2b", 0, 0, 0.5], ["As", "2c", 0, 0.5, 0.25], ["S", "8g", 0.1514, 0.2479, 0.3664]], "relaxed_in": "r²SCAN+rVV10", "starting_structure": "a calculated one from the Alexandria database"}, "values": {"has_imaginary_modes": false, "highest_frequency_cm-1": 399, "optical_frequencies_at_gamma_cm-1": [60, 60, 70, 102, 102, 120, 131, 165, 170, 170, 244, 287, 287, 306, 358, 360, 381, 381], "highest_longitudinal_frequency_at_gamma_cm-1": 389, "frequencies_at_zone_boundary_cm-1": {"q = (1/2, 0, 1/2)": [34, 48, 58, 67, 74, 83, 91, 97, 135, 141, 148, 156, 174, 251, 292, 296, 305, 349, 366, 384, 395], "q = (0, 0, 1)": [38, 38, 56, 69, 69, 93, 93, 93, 121, 145, 154, 172, 172, 253, 299, 299, 302, 343, 379, 387, 387], "q = (1/2, 1/2, 0)": [44, 50, 58, 59, 76, 85, 90, 102, 140, 145, 149, 154, 157, 255, 291, 300, 307, 345, 365, 385, 399]}, "dispersion_cm-1": {"(ζ, 0, 0)": {"ζ = 0": [0, 0, 0, 60, 68, 70, 102, 104, 120, 131, 165, 170, 174, 244, 287, 306, 312, 358, 360, 381, 389], "ζ = 1/4*": [21, 29, 45, 62, 73, 73, 93, 101, 122, 134, 160, 164, 173, 248, 289, 302, 312, 354, 362, 382, 393], "ζ = 1/2*": [40, 48, 61, 62, 76, 78, 89, 97, 136, 138, 150, 154, 173, 253, 291, 298, 309, 348, 368, 384, 395], "ζ = 3/4*": [46, 50, 57, 64, 70, 84, 91, 96, 130, 145, 151, 163, 173, 254, 295, 299, 305, 344, 375, 386, 392], "ζ = 1": [38, 38, 56, 69, 69, 93, 93, 93, 121, 145, 154, 172, 172, 253, 299, 299, 302, 343, 379, 387, 387]}, "(ζ, ζ, 0)": {"ζ = 0": [0, 0, 0, 60, 68, 70, 102, 104, 120, 131, 165, 170, 174, 244, 287, 306, 312, 358, 360, 381, 389], "ζ = 1/8*": [15, 22, 33, 63, 69, 71, 98, 101, 121, 133, 163, 168, 172, 246, 287, 307, 310, 356, 361, 381, 391], "ζ = 1/4*": [30, 39, 48, 70, 74, 78, 89, 98, 124, 137, 158, 164, 166, 250, 288, 306, 307, 351, 363, 383, 395], "ζ = 3/8*": [41, 49, 54, 65, 75, 86, 88, 99, 134, 141, 153, 158, 160, 254, 290, 302, 307, 347, 365, 384, 398], "ζ = 1/2": [44, 50, 58, 59, 76, 85, 90, 102, 140, 145, 149, 154, 157, 255, 291, 300, 307, 345, 365, 385, 399]}, "(0, 0, ζ)": {"ζ = 0": [0, 0, 0, 60, 60, 77, 102, 102, 120, 135, 170, 170, 173, 244, 287, 287, 314, 358, 368, 381, 381], "ζ = 1/4*": [17, 17, 34, 61, 61, 74, 101, 101, 120, 136, 170, 170, 171, 244, 288, 288, 313, 354, 371, 382, 382], "ζ = 1/2*": [31, 31, 63, 63, 63, 68, 98, 98, 122, 138, 166, 171, 171, 246, 292, 292, 309, 349, 375, 384, 384], "ζ = 3/4*": [37, 37, 59, 67, 67, 85, 95, 95, 122, 142, 159, 171, 171, 250, 297, 297, 304, 345, 378, 386, 386], "ζ = 1": [38, 38, 56, 69, 69, 93, 93, 93, 121, 145, 154, 172, 172, 253, 299, 299, 302, 343, 379, 387, 387]}}, "density_of_states": {"bin_width_cm-1": 20, "percent_of_modes": [0, 4, 9, 12, 12, 1, 7, 10, 7, 0, 0, 0, 5, 0, 9, 5, 0, 5, 5, 10]}, "mean_frequency_cm-1": 188, "mean_frequency_by_element_cm-1": {"Ba": 78, "Cu": 125, "As": 207, "S": 226}, "debye_temperature_of_the_mean_frequency_K": 360, "widest_gap_cm-1": 70, "branch_groups": [{"branches": 8, "range_cm-1": [0, 104], "kinetic_energy_percent": {"S": 36, "Ba": 32, "Cu": 21, "As": 11}}, {"branches": 5, "range_cm-1": [120, 174], "kinetic_energy_percent": {"S": 54, "As": 20, "Cu": 19}}, {"branches": 1, "range_cm-1": [244, 255], "kinetic_energy_percent": {"S": 85, "Cu": 12}}, {"branches": 3, "range_cm-1": [287, 314], "kinetic_energy_percent": {"S": 83}}, {"branches": 4, "range_cm-1": [342, 399], "kinetic_energy_percent": {"S": 78, "As": 21}}], "zero_point_energy_meV_per_atom": 34.9, "vibrational_free_energy_meV_per_atom": {"50 K": 34, "100 K": 29, "200 K": 8, "298 K": -23, "600 K": -161, "1000 K": -402}, "vibrational_entropy_J_per_K_mol_atoms": {"50 K": 5.6, "100 K": 13.6, "200 K": 26.0, "298 K": 34.8, "600 K": 51.4, "1000 K": 63.9}, "isochoric_heat_capacity_J_per_K_mol_atoms": {"50 K": 8.5, "100 K": 14.8, "200 K": 20.7, "298 K": 22.8, "600 K": 24.4, "1000 K": 24.7}, "isochoric_specific_heat_at_298_K_J_per_g_K": 0.395, "mean_on_site_force_constant_N_per_m": {"Ba": 64, "Cu": 78, "As": 262, "S": 123}, "rms_displacement_along_one_axis_at_298_K_Å": {"Ba": 0.133, "Cu": 0.138, "As": 0.116, "S": 0.148}, "rms_displacement_along_one_axis_at_0_K_Å": {"Ba": 0.044, "Cu": 0.054, "As": 0.044, "S": 0.061}, "rms_displacement_by_axis_at_298_K_Å": {"Ba": {"c": 0.154, "perpendicular to c": 0.121}, "Cu": {"c": 0.149, "perpendicular to c": 0.132}, "As": {"c": 0.125, "perpendicular to c": 0.111}, "S": {"c": 0.18, "perpendicular to c": 0.13}}}, "ground_state": {"method": "r²SCAN+rVV10", "program": "dft", "energy_above_hull_meV_per_atom": 115, "magnetic_order": "none"}, "notes_on_the_results": {"notes": ["The zone's boundary is listed only where a wave doubles the cell. The softest mode there has 37% of its kinetic energy on S, 31% on Ba, 18% on As and 13% on Cu. S moves furthest."]}, "run_times": {"this_property": ["r²SCAN+rVV10 single point, 13 runs (7 atoms, 128 k-points): 8 to 16 s each on 4 vCPUs (AMD EPYC), summing to 2.4 min.", "r²SCAN+rVV10 single point, 38 runs (14 atoms, 64 k-points): 9 to 29 s each on 16 vCPUs, summing to 7.9 min.", "r²SCAN DFPT permittivity and Born charges with their ground state (7 atoms, 5×5×5 k-mesh, further k-points of its own for the field's response): 11 s on 16 vCPUs (AMD EPYC).", "phonopy, phonon spectrum and thermal properties from given force constants (7 atoms): 3 s on 4 vCPUs (Intel Xeon).", "phonopy, phonon density of states from given force constants (7 atoms): 2 s on 4 vCPUs (Intel Xeon).", "phonopy, phonon dispersion from given force constants (7 atoms): 2 s on 4 vCPUs (Intel Xeon).", "Together these used 2.3 vCPU-hours."]}}